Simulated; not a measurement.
{"formula": "Pb3Zn3V2TeO14", "space_group": "P321", "property": "infrared spectrum", "method": {"name": "r²SCAN, from the harmonic vibrations at Γ and the Born charges", "program": "dft", "known_error": "In our tests of r²SCAN on 200 measured infrared and Raman lines of 41 crystals, half of the frequencies were within 1.6% and nine in ten within 7%, soft ones worst, but no intensity was compared with a measurement."}, "notes": ["By symmetry, the optical modes are 10A1, seen in Raman spectra alone; 12A2, seen in infrared spectra alone; and 22E, seen in both Raman and infrared spectra.", "Only a few kinds of bond are examined in naming a mode's motion, so it may also stretch others.", "The lines are at their harmonic, transverse frequencies. Stability away from Γ wasn't calculated. Intensities are areas, averaged over directions and for a mole of the formula as it's written. A relative one has the largest as 100, and is null where symmetry forbids the line. Brackets give the direction of the field that is absorbed. Only the main shares of the kinetic energy are given.", "The values leave out spin–orbit coupling.", "The remaining notes are on the crystal's structure and ground state.", "In our tests on thirteen oxides of pentavalent V, the gap in r²SCAN was from 13% narrower than the measured one to 30% wider, and more often wider.", "With spin–orbit coupling a gap in r²SCAN is usually too narrow, so it needn't be nearer the real one than the gap without."], "caution": "Some of these results are doubtful; see the notes after them.", "structure": {"cell": {"a": 8.637, "c": 5.189}, "sites": [["Pb", "3e", 0.393, 0, 0], ["Zn", "3f", 0.7572, 0, 0.5], ["V", "2d", "1/3", "2/3", 0.5492], ["Te", "1a", 0, 0, 0], ["O", "2d", "1/3", "2/3", 0.2263], ["O", "6g", 0.0873, 0.2101, 0.2131], ["O", "6g", 0.1917, 0.7355, 0.6714]], "relaxed_in": "r²SCAN", "starting_structure": "a measured one from the Crystallography Open Database"}, "values": {"infrared_active_lines": 34, "strongest_line_cm-1": 537, "its_intensity_km_per_mol": 3132, "total_intensity_km_per_mol": 15950, "highest_polar_longitudinal_frequency_cm-1": 900, "lines": [{"frequency_cm-1": 21, "symmetry": "E (⊥ c)", "relative_intensity": 9, "raman_active": true, "kinetic_energy": "Pb 73%, O 17%"}, {"frequency_cm-1": 29, "symmetry": "A2 (∥ c)", "relative_intensity": 3, "raman_active": false, "kinetic_energy": "O 78%", "motion": "turns VO₄ groups"}, {"frequency_cm-1": 52, "symmetry": "E (⊥ c)", "relative_intensity": 0, "raman_active": true, "kinetic_energy": "Pb 90%"}, {"frequency_cm-1": 73, "symmetry": "A2 (∥ c)", "relative_intensity": 0, "raman_active": false, "kinetic_energy": "Pb 79%"}, {"frequency_cm-1": 81, "symmetry": "E (⊥ c)", "relative_intensity": 8, "raman_active": true, "kinetic_energy": "Pb 43%, O 24%, V 15%"}, {"frequency_cm-1": 88, "symmetry": "A2 (∥ c)", "relative_intensity": 3, "raman_active": false, "kinetic_energy": "Pb 42%, O 23%, Te 23%"}, {"frequency_cm-1": 88, "symmetry": "A1", "relative_intensity": null, "raman_active": true, "kinetic_energy": "Pb 77%, O 16%"}, {"frequency_cm-1": 92, "symmetry": "E (⊥ c)", "relative_intensity": 0, "raman_active": true, "kinetic_energy": "O 49%, Zn 29%, V 16%"}, {"frequency_cm-1": 104, "symmetry": "A1", "relative_intensity": null, "raman_active": true, "kinetic_energy": "O 64%, V 22%"}, {"frequency_cm-1": 109, "symmetry": "E (⊥ c)", "relative_intensity": 0, "raman_active": true, "kinetic_energy": "Zn 43%, O 34%, Pb 15%"}, {"frequency_cm-1": 119, "symmetry": "A2 (∥ c)", "relative_intensity": 3, "raman_active": false, "kinetic_energy": "O 45%, V 21%"}, {"frequency_cm-1": 131, "symmetry": "E (⊥ c)", "relative_intensity": 20, "raman_active": true, "kinetic_energy": "O 55%, Zn 30%"}, {"frequency_cm-1": 157, "symmetry": "E (⊥ c)", "relative_intensity": 10, "raman_active": true, "kinetic_energy": "O 57%, Te 20%"}, {"frequency_cm-1": 161, "symmetry": "A1", "relative_intensity": null, "raman_active": true, "kinetic_energy": "O 64%, V 19%"}, {"frequency_cm-1": 163, "symmetry": "A2 (∥ c)", "relative_intensity": 9, "raman_active": false, "kinetic_energy": "O 47%, Zn 41%"}, {"frequency_cm-1": 176, "symmetry": "A1", "relative_intensity": null, "raman_active": true, "kinetic_energy": "Zn 73%"}, {"frequency_cm-1": 197, "symmetry": "A2 (∥ c)", "relative_intensity": 0, "raman_active": false, "kinetic_energy": "Zn 59%, O 29%"}, {"frequency_cm-1": 198, "symmetry": "E (⊥ c)", "relative_intensity": 5, "raman_active": true, "kinetic_energy": "Zn 71%, O 23%"}, {"frequency_cm-1": 219, "symmetry": "E (⊥ c)", "relative_intensity": 2, "raman_active": true, "kinetic_energy": "O 55%, Zn 31%"}, {"frequency_cm-1": 224, "symmetry": "E (⊥ c)", "relative_intensity": 4, "raman_active": true, "kinetic_energy": "O 80%"}, {"frequency_cm-1": 252, "symmetry": "E (⊥ c)", "relative_intensity": 7, "raman_active": true, "kinetic_energy": "O 79%, Zn 15%"}, {"frequency_cm-1": 282, "symmetry": "A1", "relative_intensity": null, "raman_active": true, "kinetic_energy": "O 95%"}, {"frequency_cm-1": 313, "symmetry": "E (⊥ c)", "relative_intensity": 5, "raman_active": true, "kinetic_energy": "O 75%, Te 20%"}, {"frequency_cm-1": 323, "symmetry": "A2 (∥ c)", "relative_intensity": 0, "raman_active": false, "kinetic_energy": "Te 43%, Zn 32%, O 24%"}, {"frequency_cm-1": 332, "symmetry": "E (⊥ c)", "relative_intensity": 6, "raman_active": true, "kinetic_energy": "O 82%, V 15%", "motion": "bends VO₄ groups"}, {"frequency_cm-1": 343, "symmetry": "E (⊥ c)", "relative_intensity": 2, "raman_active": true, "kinetic_energy": "O 85%", "motion": "bends VO₄ groups"}, {"frequency_cm-1": 380, "symmetry": "E (⊥ c)", "relative_intensity": 0, "raman_active": true, "kinetic_energy": "O 76%, V 18%", "motion": "bends VO₄ groups"}, {"frequency_cm-1": 403, "symmetry": "E (⊥ c)", "relative_intensity": 0, "raman_active": true, "kinetic_energy": "O 75%", "motion": "bends VO₄ groups"}, {"frequency_cm-1": 427, "symmetry": "A2 (∥ c)", "relative_intensity": 8, "raman_active": false, "kinetic_energy": "O 78%", "motion": "bends VO₄ groups"}, {"frequency_cm-1": 438, "symmetry": "A1", "relative_intensity": null, "raman_active": true, "kinetic_energy": "O 84%", "motion": "bends VO₄ groups"}, {"frequency_cm-1": 475, "symmetry": "E (⊥ c)", "relative_intensity": 10, "raman_active": true, "kinetic_energy": "O 97%"}, {"frequency_cm-1": 496, "symmetry": "A2 (∥ c)", "relative_intensity": 32, "raman_active": false, "kinetic_energy": "O 93%", "motion": "stretches Zn–O"}, {"frequency_cm-1": 537, "symmetry": "E (⊥ c)", "relative_intensity": 100, "raman_active": true, "kinetic_energy": "O 83%"}, {"frequency_cm-1": 565, "symmetry": "A1", "relative_intensity": null, "raman_active": true, "kinetic_energy": "O 99%"}, {"frequency_cm-1": 611, "symmetry": "E (⊥ c)", "relative_intensity": 38, "raman_active": true, "kinetic_energy": "O 94%", "motion": "stretches Te–O and Zn–O"}, {"frequency_cm-1": 637, "symmetry": "A2 (∥ c)", "relative_intensity": 24, "raman_active": false, "kinetic_energy": "O 89%", "motion": "stretches Te–O"}, {"frequency_cm-1": 696, "symmetry": "E (⊥ c)", "relative_intensity": 17, "raman_active": true, "kinetic_energy": "O 94%", "motion": "stretches Zn–O and Te–O"}, {"frequency_cm-1": 718, "symmetry": "A1", "relative_intensity": null, "raman_active": true, "kinetic_energy": "O 99%", "motion": "stretches Te–O and Zn–O"}, {"frequency_cm-1": 805, "symmetry": "E (⊥ c)", "relative_intensity": 44, "raman_active": true, "kinetic_energy": "O 69%, V 31%", "motion": "stretches V–O antisymmetrically"}, {"frequency_cm-1": 820, "symmetry": "A2 (∥ c)", "relative_intensity": 71, "raman_active": false, "kinetic_energy": "O 70%, V 30%", "motion": "stretches V–O antisymmetrically"}, {"frequency_cm-1": 835, "symmetry": "E (⊥ c)", "relative_intensity": 53, "raman_active": true, "kinetic_energy": "O 72%, V 27%", "motion": "stretches V–O antisymmetrically"}, {"frequency_cm-1": 836, "symmetry": "A1", "relative_intensity": null, "raman_active": true, "kinetic_energy": "O 75%, V 25%", "motion": "stretches V–O antisymmetrically"}, {"frequency_cm-1": 862, "symmetry": "A2 (∥ c)", "relative_intensity": 13, "raman_active": false, "kinetic_energy": "O 95%", "motion": "stretches V–O"}, {"frequency_cm-1": 865, "symmetry": "A1", "relative_intensity": null, "raman_active": true, "kinetic_energy": "O 91%", "motion": "stretches V–O"}]}, "ground_state": {"method": "r²SCAN", "program": "dft", "energy_above_hull_meV_per_atom": 0, "magnetic_order": "none"}, "notes_on_the_results": {"notes": ["The Born charges, as means over directions and each element's atoms, are 3.16 for Pb, 2.39 for Zn, 3.47 for V, 4.94 for Te and −2.04 for O. A line's dipole needn't follow from the mean Born charges, since their principal values run from −3.68 to −1.06 for O.", "The polar mode at 21 cm⁻¹ is so soft that a small error in the forces would move it far."]}, "run_times": {"this_property": ["r²SCAN DFPT Γ-point phonons, permittivity and Born charges with their ground state (23 atoms, 36 k-points, further k-points of its own for the field's response): 63 s on 16 vCPUs (AMD EPYC)."]}}